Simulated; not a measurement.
{"formula": "YNbRh2Sb2", "space_group": "Pmn2_1", "property": "second-order optical susceptibility", "method": {"name": "r²SCAN perturbation theory to third order, for the electrons at low frequency with the ions held", "program": "The DFT code, with our own scripts for the figures over directions", "known_error": "In our tests on CdTe, ZnGeP₂, GaAs and ZnO, whose gaps in r²SCAN are under 1.5 eV, the largest entries were 1.2, 1.2, 1.35 and 3.2 times those measured with infrared light (ZnO's by Zu et al., arXiv:2304.14532), and a smaller entry was far rougher."}, "notes": ["The response has local fields but no excitons, and keeps r²SCAN's own gap, which is about 0.8 eV on its k-mesh, though a mesh can miss the band edges.", "d is half of χ⁽²⁾, in Voigt's notation with x, y and z along a, b and c. Symmetry, and Kleinman's at low frequency, gives the entries that aren't listed, and all change sign in the inverted crystal.", "A powder's d is Kurtz and Perry's root mean square over orientations, which ignores phase matching. The largest d is a size, without its sign.", "The values leave out spin–orbit coupling."], "caution": "The crystal's structure or ground state is in some doubt; see the notes after the results.", "values": {"powder_d_pm_per_V": 25.4, "largest_d_with_pump_and_harmonic_polarised_alike_pm_per_V": 49.9, "light_polarised_for_that_d": "along c", "d_pm_per_V": {"d33": -49.9, "d31": 27.0, "d32": -8.88}, "refractive_indices_for_light_polarised": {"along a": 4.089, "along b": 4.073, "along c": 4.109}, "miller_ratio_pm_per_V": 0.007}, "structure": {"cell": {"a": 4.476, "b": 8.972, "c": 6.337}, "sites": [["Y", "2a", 0, 0.1236, 0], ["Nb", "2a", 0, 0.6208, 0.0142], ["Rh", "2a", 0, 0.3905, 0.2737], ["Rh", "2a", 0, 0.849, 0.2341], ["Sb", "2a", 0, 0.13, 0.4957], ["Sb", "2a", 0, 0.624, 0.523]], "relaxed_in": "r²SCAN", "starting_structure": "a calculated one from the Open Quantum Materials Database"}, "ground_state": {"method": "r²SCAN", "program": "dft", "energy_above_hull_meV_per_atom": 0, "magnetic_order": "none"}, "notes_on_the_results": {"notes": ["Miller's ratio is the powder's d over the cube of the mean linear susceptibility. The run bounds its own numerical error at 0.11 pm/V in an entry of d.", "The remaining notes are on the crystal's structure and ground state.", "Without spin–orbit coupling, a narrow gap in r²SCAN of a compound of Sb, Te, Hg or Tl can be too wide as well as too narrow."]}, "run_times": {"this_property": ["r²SCAN DFPT Raman tensors and χ⁽²⁾ with their ground state (12 atoms, 60 k-points, 192-point k-mesh for the density and further k-points of its own for the field's response): 7.8 min on 16 vCPUs (Intel Xeon)."]}}